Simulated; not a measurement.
{"formula": "Cd2SnBr6", "space_group": "C2/m", "property": "orbital make-up of the electronic states", "method": {"name": "r²SCAN+rVV10, with Löwdin's projections of the states", "program": "our DFT code", "known_error": "In our tests on 61 crystals, our DFT code and VASP agreed within 0.05 eV on a centre and 1 point on a share nine times in ten, but another choice of orbitals often changes a share by 10 to 60% of itself, and typically moves a centre by 0.1 eV, or by 0.3 for an early metal's d and 0.7 for a metal's p."}, "notes": ["Our DFT code projects the states on free atoms' orbitals, made orthogonal by Löwdin's method, and our own script averages over energy, so counts and shares are approximate.", "A shell's centre is the mean energy of the middle 80% of its filled states, over all its element's atoms, and its marks are the means around their 10% and 90% points. Its count includes its share of the bonds, so a formally empty shell has one too.", "In our tests against measurement (in arXiv:1505.05245 and arXiv:2007.11150), r²SCAN put the d states of Zn and Cd 1.6 to 3.2 eV too high.", "Energies are from the valence-band top, and states are counted down to −17 eV. A shell may have gaps between its marks, so its centre is a mean and needn't be a level. Weight in a distant band can pull a mark far out, and the centre too.", "The shares of the highest filled and the lowest empty state are means over any states that are degenerate with them. Those within 0.3 eV can differ, since a flatter band nearby can outweigh that state.", "These states are calculated without spin–orbit coupling, which would split Br 4p and Sn 5p.", "The remaining notes are on the crystal's structure and ground state.", "The gap of a halide in r²SCAN+rVV10 is typically 25 to 35% too narrow, by our tests."], "caution": "Some of these results are doubtful; see the notes after them.", "values": {"filled_shells": {"Cd 4d": {"electrons_per_atom": 10.0, "centre_eV": -8.19, "lower_mark_eV": -8.3, "upper_mark_eV": -8.1}, "Sn 5s": {"electrons_per_atom": 2.0, "centre_eV": -5.04, "lower_mark_eV": -7.3, "upper_mark_eV": -0.3}, "Sn 5p": {"electrons_per_atom": 1.5, "centre_eV": null, "lower_mark_eV": null, "upper_mark_eV": -2.4}, "Br 4p": {"electrons_per_atom": 5.5, "centre_eV": -2.58, "lower_mark_eV": -4.5, "upper_mark_eV": -1.3}}, "shares_within_0.3_eV_of_the_valence_band_top_percent": {"Br 4p": 70, "Sn 5s": 28, "the rest": 1}, "shares_within_0.3_eV_of_the_conduction_band_bottom_percent": {"Br 4p": 25, "Sn 5p": 5, "the rest": 70}, "shares_of_the_highest_filled_state_percent": {"Br 4p": 71, "Sn 5s": 28, "the rest": 1}, "shares_of_the_lowest_empty_state_percent": {"Br 4p": 24, "Sn 5s": 1, "the rest": 75}}, "structure": {"cell": {"a": 17.166, "b": 4.064, "c": 8.002, "beta": 99.55}, "sites": [["Cd", "4i", 0.3306, 0, 0.6593], ["Sn", "2a", 0, 0, 0], ["Br", "4i", 0.1753, 0, 0.1023], ["Br", "4i", 0.1672, 0, 0.5808], ["Br", "4i", 0.495, 0, 0.7282]], "relaxed_in": "r²SCAN+rVV10", "starting_structure": "a calculated one from the Alexandria database"}, "ground_state": {"method": "r²SCAN+rVV10", "program": "our DFT code", "energy_above_hull_meV_per_atom": 26, "magnetic_order": "none"}, "notes_on_the_results": {"notes": ["Part of Sn 5p lies far down, among the s bands, which pull its lower mark down to −14.9 eV, and can pull its centre too, which comes out at −4.60 eV, so neither is given as a value.", "The rest of the states lies in shells that aren't named, such as most elements' outer s, or in no orbital, as between the atoms. At the conduction-band bottom it is so large that the named shells are a poor description. Most metals' empty p shells aren't projected on, so their neighbours' counts and shares take in part of that weight."]}, "run_times": {"this_property": ["Our DFT code, r²SCAN+rVV10 single point with density of states (9 atoms, 196 k-points, 1,372-point k-mesh for the density of states): 42 s on 16 vCPUs (Intel Xeon)."]}}